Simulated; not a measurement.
{"formula": "Ni3RhPd", "space_group": "P-1", "property": "magnetic moments under pressure", "method": {"name": "r²SCAN, from cells of slightly less and more volume with the shape and atoms relaxed, at 0 K", "program": "dft", "known_error": "In our tests of r²SCAN on three strongly magnetic metals, the net moment's fall with pressure was within 12% of the measured one in two of them, but three times too small in YFe₂, and in 29 crystals whose d ln m/d ln V was 1 or more, another meta-GGA found no magnetic order in half, and typically differed by a factor of two in the rest."}, "notes": ["The remaining notes are on the crystal's structure and ground state.", "r²SCAN can give a metal moments that are too large, or that the real one lacks, and can choose the wrong order."], "caution": "The crystal's structure or ground state is in some doubt; see the notes after the results.", "structure": {"cell": {"a": 4.471, "b": 4.471, "c": 6.821, "alpha": 72.06, "beta": 71.49, "gamma": 80.85}, "sites": [["Ni", "2i", 0.0464, 0.254, 0.1487], ["Ni", "2i", 0.1401, 0.7578, 0.448], ["Ni", "2i", 0.2408, 0.2501, 0.7543], ["Rh", "2i", 0.338, 0.7584, 0.0534], ["Pd", "2i", 0.4479, 0.2587, 0.3551]], "relaxed_in": "r²SCAN", "starting_structure": "a calculated one from the Alexandria database"}, "values": {"log_moment_slope_with_log_volume": 0.61, "hydrostatic_bulk_modulus_GPa": 212}, "ground_state": {"method": "r²SCAN", "program": "dft", "energy_above_hull_meV_per_atom": 43, "magnetic_order": "ferromagnetic"}, "notes_on_the_results": {"notes": ["With 2% less and more volume (steps of 0.02 in ln V), and the shape and atoms relaxed, in the same magnetic order, the pressure changes by +4.46 and −4.02 GPa, which is a bulk modulus of 212 GPa. Each 1% of volume changes a by 0.32%, b by 0.34% and c by 0.34%, and the angles too.", "The integral of the spin density's size, which is 0.89 μB per atom, changes by −1.22% when squeezed and by +1.20% when stretched, so d ln m/d ln V is 0.61. The net moment changes by −0.034 and +0.033 μB per formula unit.", "The remaining notes are on the crystal's structure and ground state.", "The ground state leaves out spin–orbit coupling, which is strong on Rh, and can change or remove the moments, and with them the order and any gap."]}, "run_times": {"this_property": ["r²SCAN relaxation in a fixed cell, 9 runs (10 atoms, 847 k-points, spin-polarised): from 2.0 min (4 steps) to 3.8 min (3 steps) on 16 vCPUs, summing to 28 min."]}}